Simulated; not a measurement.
{"property": "core-level binding energies and their shifts (XPS)", "surface": "bare Rh(111)", "species": "What this step leaves on the surface.", "step": "Further dissociation, on bare Rh(111): first WCl₅ dissociates at its bond to Cl; and in this step the fragment gives Cl to the face", "equation": "WCl₄* → WCl₃* + Cl*", "notation": "A star marks what is bound to the surface.", "molecules": ["WCl₅, tungsten pentachloride"], "structure_from": "r²SCAN+rVV10 in our DFT code relaxed it, after a search with a learned potential. In that functional the step's energy is -0.26 eV, where a negative one is downhill. That doesn't show that the step occurs, and the product may have lower forms.", "series": ["Core levels after a step on several surfaces: first WCl₅ dissociates at its bond to Cl; and in this step the fragment gives Cl to the face, changing the surface", "Core levels after a step on bare Rh(111): first MCl₅ dissociates at its bond to Cl; and in this step the fragment gives Cl to the face, changing the central atom M", "Core levels after a step on bare Rh(111): WCl₅ loses one Cl after another, the first as it arrives from the gas, changing the number of ligands already lost"], "slab": "The slab was cut from the bulk crystal, with 4 atomic layers. The lowest 2 are held at the bulk's places. Here its cell has 64 Rh, W and 5 Cl in all, on 0.99 nm², which makes 1.01 of the added species per nm².", "definition": "A binding energy is the energy that takes one electron out of that atom's core shell, with the other electrons relaxed and the nuclei held, as in the main line of an X-ray photoelectron spectrum (XPS). It counts from the Fermi level. For a shift from a gas, the clean face's work function is added. A shift is this line less the other, so that a positive one is a higher binding energy. Its initial-state part is the change in the depth of the shell's Kohn–Sham level without a hole, and its final-state part is the rest, which is negative where the hole is better screened. Satellites, multiplets and vibrations are left out.", "method": "Plane-wave PAW DFT in VASP 6.6.1, in r²SCAN, RPBE and PBEsol, all on that one structure, with a cutoff of 450 eV, real-space projectors, Gaussian smearing of 0.15 eV, a Γ-centred 3×3 mesh, and the Coulomb kernel cut off across the vacuum. The PAW files are Rh, W_sv_GW and Cl_GW. Each energy is the difference of two self-consistent total energies, with and without the hole (ΔSCF). The hole is spherical and has no spin, and the rest of the core is frozen. The runs have no spin. The electron goes to the Fermi level. Our own classical correction, for a charge and its mirror image with the calculated dipole, takes out the repulsion of the hole's periodic images. Charges are Bader's, from critic2, and count the hole's own. They're only a rough guide to a shift, since a hole makes its atom's basin swell, and the border between two atoms of one element moves easily. So a species' gain of Bader electrons overstates what the hole draws from the slab, most of all where its atom is bonded to the surface. A bond here is a distance within about 0.4 Å of the sum of two covalent radii.", "scale": "The calculation gives only differences, so each functional is made to match one measured line of each element, which no shift depends on: W 4f7/2 at 31.4 eV from the Fermi level in tungsten (as given by the X-Ray Data Booklet); Cl 2p3/2 at 207.39 eV in HCl gas (as given by Beach, 1985); Rh 3d5/2 at 307.2 eV from the Fermi level in rhodium (as given by the X-Ray Data Booklet).", "known_errors": "Our lab check was on faces of metals, clean and with atoms or small molecules. r²SCAN missed 19 measured shifts of the substrate's own top atoms by 0.07 eV on average, or 20% of their mean size (RPBE by 0.06 eV and PBEsol by 0.06 eV), and by 0.1 at most, and had the right sign in 15 of the 15 of 0.2 eV or more. It missed 34 binding energies by 0.20 eV on average, or 0.05% (RPBE by 0.26 eV and PBEsol by 0.27 eV), and by 0.7 at most. In a change of those from one species or surface to another it missed by 0.29 eV, or 23% of the changes' mean size. That met our own marks. It had no case like this one, with such a species on this sort of substrate, so these values' errors may be larger. A transition metal's own line in a compound is less sure: r²SCAN missed 6 measured shifts of Ti, Cr, Fe and Co between gases by 0.45 eV on average, or 18% (HSE06 by 0.30 eV). The scale of W is set in a metallic crystal, and carries over to other materials less well. On such scales r²SCAN's binding energies of gases were off from measurements by -0.1 to +0.1 eV for Sn, -1.2 to -0.3 eV for Ti, -1.1 to -0.3 eV for Cr, +0.3 to +0.4 eV for Fe and +0.2 to +0.9 eV for Co (at most 0.3%), and no other element was tested. A distance between such a line and another element's has that error too, and shifts between like compounds should be surer. On the molecules by which we chose the PAW files, r²SCAN's shifts differed on average from those of all-electron PySCF, whose whole core relaxes, by 0.07 eV for W (1%; 4 molecules; 0.03 eV in the final-state part alone) and 0.09 eV for Cl (3%; 7 molecules; 0.03 eV in the final-state part alone). No all-electron calculation has tested the frozen core of Rh. In tests on Al, Cu or Ru, a line moved by 0.02 eV on average and 0.07 at most with the holes twice as far apart, at the same coverage (6 holes, in PBEsol); by 0.01 eV on average and 0.02 at most with a finer k-mesh (6 holes, in PBEsol); by 0.04 eV on average and 0.14 at most with a cutoff of 600 eV and exact projectors (6 holes, in r²SCAN). At the top of a tall species the holes' distance moved one by 0.11 eV. No thicker slab of a metal was tested. No shift of a surface species from a free molecule was checked against measurements, and such a one also has the error of the face's vacuum level. The lines are for this coverage, and include the field of the species in the other cells. In three PBEsol tests outside metals, a quarter of the coverage moved a line by 0.14 to 0.37 eV, or 14 to 27% of the species' change to the vacuum level. A line also depends on its structure: bonds 0.02 Å shorter moved one molecule's Hf 4f by 0.22 eV.", "doubts_on_the_structure": ["Each line's atom is described by its bonds in the structure that was used."], "substrate": {"about": "Its own lines are of a hole in a supercell of 64 atoms of the bulk crystal, at the slab's calculated lattice. The scales' crystals have lattices of their own, so even a pure metal's line can differ a little from the one that sets its scale.", "binding_energy_eV": {"Rh 3d5/2": {"r²SCAN": 307.22, "RPBE": 307.22, "PBEsol": 307.22}}, "clean_face's_work_function_eV": {"r²SCAN": 5.14, "RPBE": 4.97, "PBEsol": 5.29}, "work_function_with_the_species_in_r²SCAN_eV": 5.27}, "lines": [{"line": "W 4f7/2", "atom": "W1", "which_is": "W in Cl3W, bonded to 3 Cl, and to 4 Rh of the surface", "atoms_like_it_with_itself": 1, "bond_lengths_ang": {"Cl": [2.31, 2.33, 2.52], "surface Rh": [2.29, 2.35, 2.85, 3.01]}, "height_over_the_clean_face's_outermost_heavy_atom_ang": 1.9, "binding_energy_eV": {"r²SCAN": 32.41, "RPBE": 32.32, "PBEsol": 32.3}, "shifts": [{"from": "free WF6's W bonded to 6 F", "eV": {"r²SCAN": -8.32, "RPBE": -7.89, "PBEsol": -7.59}, "initial-state_part_in_r²SCAN_eV": -3.92, "final-state_part_in_r²SCAN_eV": -4.4}], "in_r²SCAN": {"bader_charge_without_and_with_the_hole_e": [1.56, 1.11], "species'_gain_of_bader_electrons_with_the_hole": 1.3, "correction_for_the_hole's_images_already_included_eV": 0.0}}, {"line": "Cl 2p3/2", "atom": "Cl2", "which_is": "Cl, bonded to 3 Rh of the surface", "atoms_like_it_with_itself": 2, "bond_lengths_ang": {"surface Rh": [2.42, 2.44, 2.45]}, "height_over_the_clean_face's_outermost_heavy_atom_ang": 1.9, "binding_energy_eV": {"r²SCAN": 198.53, "RPBE": 198.61, "PBEsol": 198.67}, "shifts": [{"from": "free HCl's Cl bonded to H", "eV": {"r²SCAN": -3.72, "RPBE": -3.81, "PBEsol": -3.43}, "initial-state_part_in_r²SCAN_eV": 0.95, "final-state_part_in_r²SCAN_eV": -4.67}], "in_r²SCAN": {"bader_charge_without_and_with_the_hole_e": [-0.4, 0.0], "species'_gain_of_bader_electrons_with_the_hole": 0.68, "correction_for_the_hole's_images_already_included_eV": 0.0}}, {"line": "Cl 2p3/2", "atom": "Cl3", "which_is": "Cl in Cl3W, bonded to W, and to 2 Rh of the surface", "atoms_like_it_with_itself": 1, "bond_lengths_ang": {"W": [2.52], "surface Rh": [2.46, 2.51]}, "height_over_the_clean_face's_outermost_heavy_atom_ang": 2.2, "binding_energy_eV": {"r²SCAN": 198.84, "RPBE": 198.91, "PBEsol": 198.95}, "shifts": [{"from": "free HCl's Cl bonded to H", "eV": {"r²SCAN": -3.41, "RPBE": -3.52, "PBEsol": -3.15}, "initial-state_part_in_r²SCAN_eV": 1.21, "final-state_part_in_r²SCAN_eV": -4.62}], "in_r²SCAN": {"bader_charge_without_and_with_the_hole_e": [-0.46, -0.04], "species'_gain_of_bader_electrons_with_the_hole": 0.74, "correction_for_the_hole's_images_already_included_eV": 0.0}}, {"line": "Cl 2p3/2", "atom": "Cl4", "which_is": "Cl in Cl3W, bonded to W, and to Rh of the surface", "atoms_like_it_with_itself": 1, "bond_lengths_ang": {"W": [2.33], "surface Rh": [2.49]}, "height_over_the_clean_face's_outermost_heavy_atom_ang": 2.6, "binding_energy_eV": {"r²SCAN": 198.81, "RPBE": 198.84, "PBEsol": 198.86}, "shifts": [{"from": "free HCl's Cl bonded to H", "eV": {"r²SCAN": -3.45, "RPBE": -3.58, "PBEsol": -3.25}, "initial-state_part_in_r²SCAN_eV": 0.9, "final-state_part_in_r²SCAN_eV": -4.35}], "in_r²SCAN": {"bader_charge_without_and_with_the_hole_e": [-0.48, -0.01], "species'_gain_of_bader_electrons_with_the_hole": 0.78, "correction_for_the_hole's_images_already_included_eV": -0.01}}, {"line": "Cl 2p3/2", "atom": "Cl5", "which_is": "Cl in Cl3W, bonded to W", "atoms_like_it_with_itself": 1, "bond_lengths_ang": {"W": [2.31]}, "height_over_the_clean_face's_outermost_heavy_atom_ang": 3.8, "binding_energy_eV": {"r²SCAN": 198.03, "RPBE": 198.11, "PBEsol": 198.11}, "shifts": [{"from": "free HCl's Cl bonded to H", "eV": {"r²SCAN": -4.22, "RPBE": -4.31, "PBEsol": -3.99}, "initial-state_part_in_r²SCAN_eV": -0.24, "final-state_part_in_r²SCAN_eV": -3.98}], "in_r²SCAN": {"bader_charge_without_and_with_the_hole_e": [-0.52, 0.02], "species'_gain_of_bader_electrons_with_the_hole": 0.89, "correction_for_the_hole's_images_already_included_eV": -0.06}}, {"line": "Rh 3d5/2", "atom": "Rh6", "which_is": "surface Rh bonded to 9 Rh, and to Cl and W of the species", "atoms_like_it_with_itself": 2, "bond_lengths_ang": {"Rh": "2.67 to 2.80", "species Cl": [2.46], "species W": [2.85]}, "height_over_the_clean_face's_outermost_heavy_atom_ang": 0.1, "binding_energy_eV": {"r²SCAN": 306.78, "RPBE": 306.79, "PBEsol": 306.8}, "shifts": [{"from": "the substrate's own line", "eV": {"r²SCAN": -0.44, "RPBE": -0.43, "PBEsol": -0.42}, "initial-state_part_in_r²SCAN_eV": -0.51, "final-state_part_in_r²SCAN_eV": 0.07}], "in_r²SCAN": {"bader_charge_without_and_with_the_hole_e": [0.01, -0.1], "range_of_the_like_atoms'_initial-state_shifts_from_this_one_eV": [0.0, 0.17], "correction_for_the_hole's_images_already_included_eV": 0.0}}, {"line": "Rh 3d5/2", "atom": "Rh7", "which_is": "surface Rh bonded to 9 Rh, and to W of the species", "atoms_like_it_with_itself": 2, "bond_lengths_ang": {"Rh": "2.58 to 2.90", "species W": [2.35]}, "height_over_the_clean_face's_outermost_heavy_atom_ang": 0.1, "binding_energy_eV": {"r²SCAN": 307.25, "RPBE": 307.21, "PBEsol": 307.18}, "shifts": [{"from": "the substrate's own line", "eV": {"r²SCAN": 0.03, "RPBE": -0.01, "PBEsol": -0.04}, "initial-state_part_in_r²SCAN_eV": -0.27, "final-state_part_in_r²SCAN_eV": 0.3}], "in_r²SCAN": {"bader_charge_without_and_with_the_hole_e": [-0.2, -0.29], "range_of_the_like_atoms'_initial-state_shifts_from_this_one_eV": [0.0, 0.29], "correction_for_the_hole's_images_already_included_eV": 0.0}}, {"line": "Rh 3d5/2", "atom": "Rh8", "which_is": "surface Rh bonded to 9 Rh, and to Cl of the species", "atoms_like_it_with_itself": 7, "bond_lengths_ang": {"Rh": "2.64 to 2.72", "species Cl": [2.51]}, "height_over_the_clean_face's_outermost_heavy_atom_ang": 0.1, "binding_energy_eV": {"r²SCAN": 306.91, "RPBE": 306.9, "PBEsol": 306.91}, "shifts": [{"from": "the substrate's own line", "eV": {"r²SCAN": -0.31, "RPBE": -0.32, "PBEsol": -0.31}, "initial-state_part_in_r²SCAN_eV": -0.37, "final-state_part_in_r²SCAN_eV": 0.06}], "in_r²SCAN": {"bader_charge_without_and_with_the_hole_e": [0.06, -0.07], "range_of_the_like_atoms'_initial-state_shifts_from_this_one_eV": [-0.07, 0.04], "correction_for_the_hole's_images_already_included_eV": 0.0}}], "agreement_of_the_functionals": {"shifts_whose_sign_they_agree_on": 7, "shifts_whose_sign_they_disagree_on": 0, "other_shifts_within_0.1_eV_of_zero_in_one_or_more": 1, "their_mean_span": "0.28 eV, or 9% of the shifts' mean size"}, "clean_face's_top_atoms'_binding_energies_in_r²SCAN_eV": ["Rh bonded to 9 Rh, 0.0 Å deep: 306.79", "Rh bonded to 12 Rh, 2.2 Å deep: 307.41"], "structure": {"about": "In Å, with z along the outward normal. The atoms with lines are numbered, and the rest of the species and the slab's nearest atoms follow.", "cell_ang": [[10.714, 0.0, 0.0], [-5.357, 9.279, 0.0], [0.0, 0.0, 21.0]], "atoms": ["W1 0.00 0.00 0.00", "Cl2 -4.60 -4.23 0.01", "Cl3 -1.17 -2.21 0.29", "Cl4 1.95 1.06 0.71", "Cl5 -1.21 0.53 1.89", "Rh6 -1.93 -1.11 -1.79", "Rh7 0.87 -1.20 -1.83", "Rh8 -0.56 -3.44 -1.81", "Cl -4.63 0.43 0.01", "Rh -0.61 1.29 -1.79", "Rh -4.59 -5.76 -1.85", "Rh -5.96 1.23 -1.85", "Rh -4.60 -1.12 -1.86", "Rh -5.97 -3.42 -1.85", "Rh -3.24 -3.44 -1.87", "Rh -3.25 1.25 -1.84", "Rh 2.12 1.21 -1.76", "Rh 2.12 -3.45 -1.88", "Rh 3.45 -1.14 -1.89", "Rh 0.77 -5.72 -1.88", "Rh 2.10 -0.34 -4.03", "Rh -0.58 -4.96 -4.00", "Rh 0.76 -2.67 -4.06", "Rh -3.23 -0.35 -4.00", "Rh -1.89 -5.76 -1.88", "Rh -1.92 -2.66 -4.01", "Rh -0.57 -0.35 -4.04"]}, "run_times": ["the ground state of a slab in VASP, in PBEsol and then RPBE and then r²SCAN (70 atoms): 3,005 s on 16 vCPUs (Intel Xeon).", "a core hole of a slab in VASP, in PBEsol and then RPBE and then r²SCAN, 8 runs (70 atoms): 1,771 to 7,468 s each on 16 vCPUs (AMD EPYC, Intel Xeon)."]}